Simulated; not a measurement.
{"material": "β-Al₀.₂₅In₀.₂₅Ga₁.₅O₃/β-Al₀.₅In₀.₂₅Ga₁.₂₅O₃ on β-Al₀.₅In₀.₂₅Ga₁.₂₅O₃(−201)", "family": "junctions of β-Ga₂O₃'s alloys", "design": {"substrate": "beta-Al0.5In0.25Ga1.25O3", "face": "-201", "first": "beta-Al0.25In0.25Ga1.5O3", "second": "beta-Al0.5In0.25Ga1.25O3"}, "junction": "β-Al₀.₂₅In₀.₂₅Ga₁.₅O₃/β-Al₀.₅In₀.₂₅Ga₁.₂₅O₃ on β-Al₀.₅In₀.₂₅Ga₁.₂₅O₃(−201)", "structure": "β-gallia", "substrate": "β-Al₀.₅In₀.₂₅Ga₁.₂₅O₃", "face": "(−201)", "method": {"program": "dft", "version": "0.2.0 for most permittivities and relaxations of superlattices", "settings": "PAW at 520 eV. Each layer is relaxed in r²SCAN as a strained bulk crystal. Its band edges are those of a dielectric-dependent hybrid, which is PBE0 with its share of exact exchange set once to the inverse of the layer's electronic permittivity in r²SCAN. r²SCAN adds the shifts from a finer k-mesh and from spin–orbit coupling. The potentials at the atoms of an r²SCAN superlattice line up the two layers, whose middles are held while the interfaces relax, and the barriers are the mean of its two interfaces'."}, "check_against_measurements": {"summary": "The barrier for electrons was compared with 10 measured junctions of β-(Al,Ga)₂O₃ on β-Ga₂O₃ (Bhuiyan et al., 2020, 2021 and 2023; Wakabayashi et al., 2018), each a valence offset from photoemission plus measured gaps, with up to 52% Al, which was rounded to eighths. Its mean error was 0.07 eV in a value and 0.12 eV in a change between two junctions, but nine of the ten come from one laboratory and are uncertain by 0.15 to 0.2 eV, and four are on (100), which isn't offered here since its calculated value depends by up to 0.2 eV on where the alloy's cell is cut. The barrier for holes, on which the type of alignment rests, failed its check, and the face's effect, alloys with In or more Al, other substrates and the gaps are unchecked.", "properties": {"barrier for electrons": {"bar": "met", "least_change_taken_as_resolved": "0.2 eV"}}, "failed": {"barrier for holes": "an error in a change of 0.133 eV, against a bar of 0.06 and 0.125 for predicting no change"}}, "warnings": "An alloy is one small ordered cell, the interfaces are undoped, and the atoms don't vibrate. Whether a layer could be grown, or would relax its strain, separate or take another structure, is untested.", "definitions": "The barrier for electrons is the second layer's conduction edge less the first's, and that for holes is the first's valence edge less the second's. Of the four methods, the last is the result, and the only one that the check against measurements speaks of. The substrate only sets the lattice in the plane. Strain is positive under tension, against a lattice that in an alloy is interpolated linearly between calculated ones.", "barriers_from_the_first_layer_into_the_second_eV": {"r²SCAN": {"electrons": 0.158, "holes": -0.101}, "HSE06": {"electrons": 0.141, "holes": -0.1}, "dielectric-dependent hybrid": {"electrons": 0.17, "holes": -0.047}, "that hybrid with spin–orbit coupling": {"electrons": 0.17, "holes": -0.047}}, "calculated_alignment": "between straddling and staggered, as one barrier is under 0.1 eV", "layers": [{"material": "β-Al₀.₂₅In₀.₂₅Ga₁.₅O₃", "is_an_ordered_model_of_an_alloy": true, "strains_along_the_cell_vectors_in_the_plane_percent": [-0.47, -0.52], "principal_strains_in_the_plane_percent": [-0.52, -0.47], "strain_along_the_growth_percent": 0.42, "mean_bonds_A": {"In–O": 2.135, "Al–O": 1.949, "Ga–O": 2.005, "Ga–O in tetrahedra": 1.845}, "electronic_permittivity_r2scan": 3.7, "share_of_exact_exchange": 0.27, "orbitals_of_the_edges_r2scan": {"valence": {"O 2p": 0.981, "Ga 4p": 0.007, "Ga 3d": 0.005}, "conduction": {"O 2s": 0.304, "O 2p": 0.037, "In 5s": 0.122, "Al 3s": 0.038, "Ga 4s": 0.485, "Ga 4p": 0.014}}, "gap_eV": {"r²SCAN": 2.957, "HSE06": 4.076, "dielectric-dependent hybrid": 5.003, "that hybrid with spin–orbit coupling": 5.004}, "structure_before_relaxing_A": {"symbols": ["O", "O", "O", "O", "O", "O", "O", "O", "O", "O", "O", "O", "In", "Al", "Ga", "Ga", "Ga", "Ga", "Ga", "Ga"], "cell": [[14.857613, 0.0, 0.0], [0.0, 3.054, 0.0], [3.458422, 0.0, 4.724889]], "positions": [[3.320845, 0.0, 1.025301], [10.749651, 1.527, 1.025301], [13.16696, 0.0, 1.039476], [5.738153, 1.527, 1.039476], [8.285858, 0.0, 1.252096], [15.714664, 1.527, 1.252096], [10.030177, 0.0, 3.472794], [2.60137, 1.527, 3.472794], [5.149075, 0.0, 3.685414], [12.577881, 1.527, 3.685414], [14.99519, 0.0, 3.699588], [7.566383, 1.527, 3.699588], [5.072339, 0.0, 0.028349], [12.501145, 1.527, 0.028349], [13.243696, 0.0, 4.69654], [5.814889, 1.527, 4.69654], [14.85192, 0.0, 1.819082], [7.423114, 1.527, 1.819082], [3.464114, 0.0, 2.905807], [10.892921, 1.527, 2.905807]]}, "structure_after_relaxing_A": {"symbols": ["O", "O", "O", "O", "O", "O", "O", "O", "O", "O", "O", "O", "In", "Al", "Ga", "Ga", "Ga", "Ga", "Ga", "Ga"], "cell": [[14.857613, 0.0, 0.0], [0.0, 3.054, 0.0], [3.457807, 0.0, 4.730821]], "positions": [[3.164328, 0.0, 1.073733], [10.859838, 1.527, 0.971302], [13.134625, 0.0, 0.974501], [5.831028, 1.527, 1.189206], [8.393702, 0.0, 1.247003], [15.612794, 1.527, 1.278036], [10.213159, 0.0, 3.39602], [2.506022, 1.527, 3.530345], [4.996985, 0.0, 3.745017], [12.681998, 1.527, 3.678696], [15.043863, 0.0, 3.71143], [7.446485, 1.527, 3.662034], [5.085867, 0.0, 0.003786], [12.504386, 1.527, -0.007582], [13.324766, 0.0, 4.706925], [5.664566, 1.527, 4.732322], [14.763896, 0.0, 1.84616], [7.523915, 1.527, 1.809155], [3.340962, 0.0, 2.936359], [11.061015, 1.527, 2.823766]]}}, {"material": "β-Al₀.₅In₀.₂₅Ga₁.₂₅O₃", "is_an_ordered_model_of_an_alloy": true, "strains_along_the_cell_vectors_in_the_plane_percent": [0.0, 0.0], "principal_strains_in_the_plane_percent": [-0.0, -0.0], "strain_along_the_growth_percent": -0.01, "mean_bonds_A": {"In–O": 2.135, "Al–O": 1.958, "Ga–O": 1.999, "Ga–O in tetrahedra": 1.847}, "electronic_permittivity_r2scan": 3.6, "share_of_exact_exchange": 0.278, "orbitals_of_the_edges_r2scan": {"valence": {"O 2p": 0.983, "Ga 3d": 0.009}, "conduction": {"O 2s": 0.294, "O 2p": 0.064, "In 5s": 0.136, "Al 3s": 0.077, "Ga 4s": 0.416, "Ga 4p": 0.008}}, "gap_eV": {"r²SCAN": 3.014, "HSE06": 4.116, "dielectric-dependent hybrid": 5.126, "that hybrid with spin–orbit coupling": 5.127}, "structure_before_relaxing_A": {"symbols": ["O", "O", "O", "O", "O", "O", "O", "O", "O", "O", "O", "O", "In", "Al", "Ga", "Al", "Ga", "Ga", "Ga", "Ga"], "cell": [[14.857613, 0.0, 0.0], [0.0, 3.054, 0.0], [3.433897, 0.0, 4.691582]], "positions": [[3.315523, 0.0, 1.018073], [10.744329, 1.527, 1.018073], [13.161564, 0.0, 1.032148], [5.732758, 1.527, 1.032148], [8.279359, 0.0, 1.243269], [15.708165, 1.527, 1.243269], [10.012151, 0.0, 3.448313], [2.583345, 1.527, 3.448313], [5.129946, 0.0, 3.659434], [12.558752, 1.527, 3.659434], [14.975987, 0.0, 3.673509], [7.547181, 1.527, 3.673509], [5.072192, 0.0, 0.028149], [12.500998, 1.527, 0.028149], [13.219318, 0.0, 4.663433], [5.790512, 1.527, 4.663433], [14.842478, 0.0, 1.806259], [7.413672, 1.527, 1.806259], [3.449032, 0.0, 2.885323], [10.877838, 1.527, 2.885323]]}, "structure_after_relaxing_A": {"symbols": ["O", "O", "O", "O", "O", "O", "O", "O", "O", "O", "O", "O", "In", "Al", "Ga", "Al", "Ga", "Ga", "Ga", "Ga"], "cell": [[14.857613, 0.0, 0.0], [0.0, 3.054, 0.0], [3.473208, 0.0, 4.69106]], "positions": [[3.131126, 0.0, 1.047343], [10.874902, 1.527, 0.965869], [13.163587, 0.0, 0.965325], [5.800075, 1.527, 1.178207], [8.384653, -0.0, 1.258287], [15.668472, 1.527, 1.222326], [10.211701, -0.0, 3.380832], [2.540069, 1.527, 3.489309], [5.026058, 0.0, 3.766872], [12.68661, 1.527, 3.665057], [15.06786, 0.0, 3.666198], [7.377194, 1.527, 3.649636], [5.048023, -0.0, -0.006166], [12.525536, 1.527, -0.015092], [13.348763, -0.0, 4.671065], [5.682063, 1.527, 4.692045], [14.818054, 0.0, 1.795612], [7.495318, 1.527, 1.793555], [3.390771, -0.0, 2.908948], [11.067375, 1.527, 2.815367]]}}], "superlattice": {"thicknesses_A": {"β-Al₀.₂₅In₀.₂₅Ga₁.₅O₃": 14.2, "β-Al₀.₅In₀.₂₅Ga₁.₂₅O₃": 14.1}, "atoms_held": [1, 4, 7, 10, 13, 16, 19, 22, 25, 28, 31, 34, 37, 40, 43, 46, 49, 52, 55, 58, 61, 64, 67, 70, 73, 76, 79, 82, 85, 88, 91, 94, 97, 100, 103, 106, 109, 112, 115, 118], "structure_before_relaxing_A": {"symbols": ["O", "O", "O", "O", "O", "O", "O", "O", "O", "O", "O", "O", "O", "O", "O", "O", "O", "O", "O", "O", "O", "O", "O", "O", "O", "O", "O", "O", "O", "O", "O", "O", "O", "O", "O", "O", "In", "In", "In", "Al", "Al", "Al", "Ga", "Ga", "Ga", "Ga", "Ga", "Ga", "Ga", "Ga", "Ga", "Ga", "Ga", "Ga", "Ga", "Ga", "Ga", "Ga", "Ga", "Ga", "O", "O", "O", "O", "O", "O", "O", "O", "O", "O", "O", "O", "O", "O", "O", "O", "O", "O", "O", "O", "O", "O", "O", "O", "O", "O", "O", "O", "O", "O", "O", "O", "O", "O", "O", "O", "In", "In", "In", "Al", "Al", "Al", "Ga", "Ga", "Ga", "Al", "Al", "Al", "Ga", "Ga", "Ga", "Ga", "Ga", "Ga", "Ga", "Ga", "Ga", "Ga", "Ga", "Ga"], "cell": [[14.857613, 0.0, 0.0], [0.0, 3.054, 0.0], [5.935432, 0.0, 28.265643]], "positions": [[3.164328, 0.0, 1.073733], [6.622135, 0.0, 5.804554], [10.079942, 0.0, 10.535375], [10.859838, 1.527, 0.971302], [14.317645, 1.527, 5.702123], [2.917839, 1.527, 10.432944], [13.134625, 0.0, 0.974501], [1.734819, 0.0, 5.705322], [5.192626, 0.0, 10.436143], [5.831028, 1.527, 1.189206], [9.288835, 1.527, 5.920027], [12.746642, 1.527, 10.650848], [8.393702, 0.0, 1.247003], [11.851509, 0.0, 5.977824], [15.309316, 0.0, 10.708645], [0.755181, 1.527, 1.278036], [4.212988, 1.527, 6.008857], [7.670795, 1.527, 10.739678], [10.213159, 0.0, 3.39602], [13.670966, 0.0, 8.126841], [17.128773, 0.0, 12.857662], [2.506022, 1.527, 3.530345], [5.963829, 1.527, 8.261166], [9.421636, 1.527, 12.991987], [4.996985, 0.0, 3.745017], [8.454792, 0.0, 8.475838], [11.912599, 0.0, 13.206659], [12.681998, 1.527, 3.678696], [16.139805, 1.527, 8.409517], [4.739999, 1.527, 13.140338], [15.043863, 0.0, 3.71143], [3.644057, 0.0, 8.442251], [7.101864, 0.0, 13.173072], [7.446485, 1.527, 3.662034], [10.904292, 1.527, 8.392855], [14.362099, 1.527, 13.123676], [5.085867, 0.0, 0.003786], [8.543674, 0.0, 4.734607], [12.001481, 0.0, 9.465428], [18.439818, 1.527, 28.258061], [1.10458, 1.527, 4.723239], [4.562387, 1.527, 9.45406], [13.324766, 0.0, 4.706925], [16.782573, 0.0, 9.437746], [5.382767, 0.0, 14.168567], [5.664566, 1.527, 4.732322], [9.122373, 1.527, 9.463143], [12.58018, 1.527, 14.193964], [14.763896, 0.0, 1.84616], [3.36409, 0.0, 6.576981], [6.821897, 0.0, 11.307802], [7.523915, 1.527, 1.809155], [10.981722, 1.527, 6.539976], [14.439529, 1.527, 11.270797], [3.340962, 0.0, 2.936359], [6.798769, 0.0, 7.66718], [10.256576, 0.0, 12.398001], [11.061015, 1.527, 2.823766], [14.518822, 1.527, 7.554587], [3.119016, 1.527, 12.285408], [13.504547, 0.0, 15.239806], [16.977755, 0.0, 19.930866], [5.59335, 0.0, 24.621926], [6.39071, 1.527, 15.158332], [9.863918, 1.527, 19.849392], [13.337126, 1.527, 24.540452], [8.679395, 0.0, 15.157788], [12.152603, 0.0, 19.848848], [15.625811, 0.0, 24.539908], [16.173496, 1.527, 15.37067], [4.789091, 1.527, 20.06173], [8.262299, 1.527, 24.75279], [3.900461, 0.0, 15.45075], [7.373669, 0.0, 20.14181], [10.846877, 0.0, 24.83287], [11.18428, 1.527, 15.414789], [14.657488, 1.527, 20.105849], [18.130696, 1.527, 24.796909], [5.727509, 0.0, 17.573295], [9.200717, 0.0, 22.264355], [12.673925, 0.0, 26.955415], [12.91349, 1.527, 17.681772], [16.386698, 1.527, 22.372832], [19.859906, 1.527, 27.063892], [15.399479, 0.0, 17.959335], [18.872687, 0.0, 22.650395], [7.488282, 0.0, 27.341455], [8.202418, 1.527, 17.85752], [11.675626, 1.527, 22.54858], [15.148834, 1.527, 27.23964], [10.583668, 0.0, 17.858661], [14.056876, 0.0, 22.549721], [17.530084, 0.0, 27.240781], [17.750615, 1.527, 17.842099], [6.36621, 1.527, 22.533159], [9.839418, 1.527, 27.224219], [15.421444, 0.0, 14.186297], [4.037039, 0.0, 18.877357], [7.510247, 0.0, 23.568417], [8.041344, 1.527, 14.177371], [11.514552, 1.527, 18.868431], [14.98776, 1.527, 23.559491], [8.864571, 0.0, 18.863528], [12.337779, 0.0, 23.554588], [15.810987, 0.0, 28.245648], [16.055484, 1.527, 18.884508], [19.528692, 1.527, 23.575568], [2.208855, 1.527, 0.000985], [10.333862, 0.0, 15.988075], [13.80707, 0.0, 20.679135], [17.280278, 0.0, 25.370195], [17.868739, 1.527, 15.986018], [6.484334, 1.527, 20.677078], [9.957542, 1.527, 25.368138], [13.764192, 0.0, 17.101411], [17.2374, 0.0, 21.792471], [5.852995, 0.0, 26.483531], [6.583183, 1.527, 17.00783], [10.056391, 1.527, 21.69889], [13.529599, 1.527, 26.38995]]}, "structure_after_relaxing_A": {"symbols": ["O", "O", "O", "O", "O", "O", "O", "O", "O", "O", "O", "O", "O", "O", "O", "O", "O", "O", "O", "O", "O", "O", "O", "O", "O", "O", "O", "O", "O", "O", "O", "O", "O", "O", "O", "O", "In", "In", "In", "Al", "Al", "Al", "Ga", "Ga", "Ga", "Ga", "Ga", "Ga", "Ga", "Ga", "Ga", "Ga", "Ga", "Ga", "Ga", "Ga", "Ga", "Ga", "Ga", "Ga", "O", "O", "O", "O", "O", "O", "O", "O", "O", "O", "O", "O", "O", "O", "O", "O", "O", "O", "O", "O", "O", "O", "O", "O", "O", "O", "O", "O", "O", "O", "O", "O", "O", "O", "O", "O", "In", "In", "In", "Al", "Al", "Al", "Ga", "Ga", "Ga", "Al", "Al", "Al", "Ga", "Ga", "Ga", "Ga", "Ga", "Ga", "Ga", "Ga", "Ga", "Ga", "Ga", "Ga"], "cell": [[14.857613, 0.0, 0.0], [0.0, 3.054, 0.0], [5.935432, 0.0, 28.265643]], "positions": [[3.120106, 0.0, 1.064809], [6.622135, 0.0, 5.804554], [10.078487, 0.0, 10.532452], [10.876257, 1.527, 0.972897], [14.317645, 1.527, 5.702123], [2.917586, 1.527, 10.43009], [13.163657, 0.0, 0.974485], [1.734819, 0.0, 5.705322], [5.188963, 0.0, 10.437812], [5.817474, 1.527, 1.193382], [9.288835, 1.527, 5.920027], [12.74355, 1.527, 10.643513], [8.392461, 0.0, 1.251599], [11.851509, 0.0, 5.977824], [15.311091, 0.0, 10.704022], [0.806361, 1.527, 1.24986], [4.212988, 1.527, 6.008857], [7.668828, 1.527, 10.736975], [10.212279, 0.0, 3.395439], [13.670966, 0.0, 8.126841], [17.134862, 0.0, 12.852711], [2.506295, 1.527, 3.532431], [5.963829, 1.527, 8.261166], [9.4213, 1.527, 12.984276], [4.990548, 0.0, 3.740178], [8.454792, 0.0, 8.475838], [11.920155, 0.0, 13.192165], [12.679263, 1.527, 3.68365], [16.139805, 1.527, 8.409517], [4.735323, 1.527, 13.145706], [15.047824, 0.0, 3.699773], [3.644057, 0.0, 8.442251], [7.098042, 0.0, 13.168506], [7.442673, 1.527, 3.661535], [10.904292, 1.527, 8.392855], [14.362269, 1.527, 13.104382], [5.051119, 0.0, 0.020453], [8.543674, 0.0, 4.734607], [11.998636, 0.0, 9.459662], [18.460527, 1.527, 28.260939], [1.10458, 1.527, 4.723239], [4.561608, 1.527, 9.450178], [13.325533, 0.0, 4.699797], [16.782573, 0.0, 9.437746], [5.37929, 0.0, 14.16829], [5.661135, 1.527, 4.727028], [9.122373, 1.527, 9.463143], [12.589725, 1.527, 14.181167], [14.807033, 0.0, 1.824156], [3.36409, 0.0, 6.576981], [6.821045, 0.0, 11.30301], [7.517114, 1.527, 1.80698], [10.981722, 1.527, 6.539976], [14.436602, 1.527, 11.254395], [3.333101, 0.0, 2.926342], [6.798769, 0.0, 7.66718], [10.260581, 0.0, 12.393555], [11.061679, 1.527, 2.826464], [14.518822, 1.527, 7.554587], [3.122521, 1.527, 12.278453], [13.548634, 0.0, 15.248661], [16.977755, 0.0, 19.930866], [5.594929, 0.0, 24.624729], [6.373069, 1.527, 15.156995], [9.863918, 1.527, 19.849392], [13.336912, 1.527, 24.543283], [8.64895, 0.0, 15.158013], [12.152603, 0.0, 19.848848], [15.629194, 0.0, 24.538379], [16.186929, 1.527, 15.365823], [4.789091, 1.527, 20.06173], [8.265115, 1.527, 24.760461], [3.901491, 0.0, 15.447478], [7.373669, 0.0, 20.14181], [10.844442, 0.0, 24.837249], [11.130855, 1.527, 15.44138], [14.657488, 1.527, 20.105849], [18.132261, 1.527, 24.799427], [5.728541, 0.0, 17.574381], [9.200717, 0.0, 22.264355], [12.666865, 0.0, 26.960151], [12.912927, 1.527, 17.679186], [16.386698, 1.527, 22.372832], [19.858906, 1.527, 27.07129], [15.405905, 0.0, 17.963936], [18.872687, 0.0, 22.650395], [7.480315, 0.0, 27.356298], [8.204595, 1.527, 17.853197], [11.675626, 1.527, 22.54858], [15.151526, 1.527, 27.235514], [10.579432, 0.0, 17.870147], [14.056876, 0.0, 22.549721], [17.532552, 0.0, 27.245726], [17.754007, 1.527, 17.842922], [6.36621, 1.527, 22.533159], [9.83827, 1.527, 27.243572], [15.455343, 0.0, 14.169584], [4.037039, 0.0, 18.877357], [7.513155, 0.0, 23.574487], [8.019313, 1.527, 14.174465], [11.514552, 1.527, 18.868431], [14.988591, 1.527, 23.563567], [8.863229, 0.0, 18.871121], [12.337779, 0.0, 23.554588], [15.812952, 0.0, 28.246459], [16.059178, 1.527, 18.889656], [19.528692, 1.527, 23.575568], [2.198878, 1.527, 0.014372], [10.289293, 0.0, 16.010193], [13.80707, 0.0, 20.679135], [17.281131, 0.0, 25.374902], [17.874726, 1.527, 15.988499], [6.484334, 1.527, 20.677078], [9.960112, 1.527, 25.384705], [13.772117, 0.0, 17.111837], [17.2374, 0.0, 21.792471], [5.848806, 0.0, 26.488569], [6.582352, 1.527, 17.005134], [10.056391, 1.527, 21.69889], [13.525073, 1.527, 26.396958]]}}, "run_times": ["r²SCAN relaxation of a strained layer in the DFT code (20 atoms): 65 s on 16 vCPUs (AMD EPYC).", "r²SCAN bands and permittivity of a strained layer in the DFT code (20 atoms): 71 s on 16 vCPUs (AMD EPYC).", "r²SCAN, HSE06, dielectric-dependent hybrid and spin–orbit levels of a strained layer in the DFT code (20 atoms): 56 s on 16 vCPUs (AMD EPYC).", "r²SCAN relaxation of a strained layer in the DFT code (20 atoms): 45 s on 16 vCPUs (AMD EPYC).", "r²SCAN bands and permittivity of a strained layer in the DFT code (20 atoms): 155 s on 16 vCPUs (AMD EPYC).", "r²SCAN, HSE06, dielectric-dependent hybrid and spin–orbit levels of a strained layer in the DFT code (20 atoms): 79 s on 16 vCPUs (AMD EPYC).", "r²SCAN relaxation of the superlattice (120 atoms): 57 s on 16 vCPUs (AMD EPYC)."]}